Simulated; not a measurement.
{"formula": "K5Cl4F", "space_group": "I4/mmm", "property": "refractive index and optical absorption", "method": {"name": "r²SCAN+rVV10 by independent particles, moved to HSE06's gap, without excitons, local fields, phonons or spin–orbit coupling", "program": "dft", "known_error": "In our tests on 54 crystals with direct gaps over 1.2 eV, it missed the refractive index measured below the gap by 3% on average, while Abbe numbers were about a quarter too high, and absorption near the edge was often only half the measured."}, "notes": ["The onsets rest on HSE06's gap, which is too narrow in such halides, and leave out excitons, which lower a real edge and so take back part of that error. In our tests on five, that gap lay from 1.5 eV under the measured edge of absorption to 0.3 above it.", "The remaining notes are on the crystal's structure and ground state.", "The gap of a halide in r²SCAN+rVV10 is typically 25 to 35% too narrow, by our tests."], "values": {"refractive_index_at_long_wavelengths": 1.52, "electronic_permittivity": 2.31, "refractive_index_at_589_nm": 1.53, "birefringence_at_long_wavelengths": 0.0, "birefringence_at_589_nm": 0.0, "abbe_number": 54, "onset_of_direct_absorption_at_1_per_μm_eV": 6.44, "onset_above_band_gap_eV": 0.13, "onset_of_direct_absorption_at_10_per_μm_eV": 7.47, "direct_absorption_at_589_nm_per_μm": 0, "efficiency_of_an_ideal_solar_cell_0.5_μm_thick_by_direct_absorption_percent": 0.0}, "structure": {"cell": {"a": 4.331, "c": 30.168}, "sites": [["K", "2a", 0, 0, 0], ["K", "4e", 0, 0, 0.1997], ["K", "4e", 0, 0, 0.4098], ["Cl", "4e", 0, 0, 0.0978], ["Cl", "4e", 0, 0, 0.3035], ["F", "2b", 0, 0, 0.5]], "relaxed_in": "r²SCAN+rVV10", "starting_structure": "a calculated one from the Alexandria database"}, "ground_state": {"method": "r²SCAN+rVV10", "program": "dft", "energy_above_hull_meV_per_atom": 49, "magnetic_order": "none"}, "notes_on_the_results": {"notes": ["Every transition is moved up by 0.87 eV, which makes the least direct gap 6.31 eV, as in HSE06. That is also its band gap.", "The transition across r²SCAN+rVV10's least direct gap, at Γ, is allowed: its Kane energy 2|p|²/m is 1.10 eV, as a mean over polarisations (1.6 across c and 0.00 along c). That is summed over the 2 transitions within about 0.03 eV of the lowest. Another strong transition lies only 0.14 eV higher, and isn't counted.", "The polarisations' onsets lie close together: their spread, from where one reaches 1 per μm to where all do, is 0.08 eV.", "Up to 13 eV, the mean ε₂, smoothed by 0.1 eV, has peaks of 3.6 at 9.4 eV, 2.9 at 9.9 eV and 3.7 at 12.2 eV."]}, "run_times": {"this_property": ["HSE06 single point with band energies (10 atoms, 25 k-points, bands at 4 k-points): 11 s on 16 vCPUs (Intel Xeon).", "r²SCAN+rVV10 single point with independent-particle optics (10 atoms, 81 k-points, 91 bands, k·p interpolation between the k-points): 36 s on 4 vCPUs (Intel Xeon).", "r²SCAN+rVV10 single point with independent-particle optics (10 atoms, 81 k-points, 1 k-point for the optics, 29 empty bands): 20 s on 4 vCPUs (Intel Xeon).", "Together these used 6.7 vCPU-minutes."]}}